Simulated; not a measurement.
{"formula": "KBPO4F", "space_group": "Cc", "property": "refractive index and optical absorption", "method": {"name": "r²SCAN by independent particles, moved to HSE06's gap, without excitons, local fields, phonons or spin–orbit coupling", "program": "our DFT code", "known_error": "In our tests on 54 crystals with direct gaps over 1.2 eV, it missed the refractive index measured below the gap by 3% on average, while Abbe numbers were about a quarter too high, and absorption near the edge was often only half the measured."}, "notes": ["The onsets share the error of HSE06's gap. In our tests on 19 crystals other than halides to which it gave over 6 eV, HSE06 missed the measured gap, mostly an edge of absorption, by 0.65 eV on average, and was usually too narrow.", "The remaining notes are on the crystal's structure and ground state.", "The gap in r²SCAN is typically 20 to 30% too narrow, by our tests."], "structure": {"cell": {"a": 4.303, "b": 7.906, "c": 12.104, "beta": 90.33}, "sites": [["K", "4a", 0, 0.1511, 0], ["B", "4a", 0.096, 0.1602, 0.6992], ["P", "4a", 0.089, 0.4832, 0.7798], ["O", "4a", 0.2401, 0.3203, 0.7312], ["O", "4a", 0.3383, 0.0315, 0.6915], ["O", "4a", 0.3538, 0.3824, 0.2774], ["O", "4a", 0.4724, 0.0308, 0.3946], ["F", "4a", 0.4706, 0.3261, 0.0907]], "relaxed_in": "r²SCAN", "starting_structure": "a calculated one from the Materials Cloud three-dimensional crystals database, as copied in the data set Massive Atomic Diversity"}, "values": {"refractive_index_at_long_wavelengths": 1.51, "electronic_permittivity": 2.27, "refractive_index_at_589_nm": 1.51, "refractive_index_at_589_nm_by_polarisation": {"at 20° from a": 1.51, "along b": 1.51, "at 19° from c": 1.53}, "birefringence_at_long_wavelengths": 0.018, "birefringence_at_589_nm": 0.019, "abbe_number": 100, "onset_of_direct_absorption_at_1_per_μm_eV": 8.8, "onset_above_band_gap_eV": 0.57, "onset_of_direct_absorption_at_10_per_μm_eV": 9.94, "direct_absorption_at_589_nm_per_μm": 0, "efficiency_of_an_ideal_solar_cell_0.5_μm_thick_by_direct_absorption_percent": 0.0}, "ground_state": {"method": "r²SCAN", "program": "our DFT code", "energy_above_hull_meV_per_atom": 0, "magnetic_order": "none"}, "notes_on_the_results": {"notes": ["Every transition is moved up by 1.15 eV, which makes the least direct gap 8.24 eV, as in HSE06. That is also its band gap, to within 0.02 eV.", "The transition across r²SCAN's least direct gap, at Γ, is weak: its Kane energy 2|p|²/m is 0.27 eV, as a mean over polarisations. The first transition at that point whose mean Kane energy is 1 eV or more lies 0.93 eV higher.", "Direct absorption that is under 1 per μm, but can still matter in a thick piece, begins at the least direct gap of 8.24 eV.", "Some polarisation reaches 1 per μm at 8.44 eV, and at 9.48 eV all of them do, a spread of 1.04 eV. The first polarisation lies at 30° from a and the last at 29° from c, 89° apart.", "Up to 15 eV, the mean ε₂, smoothed, has peaks of 2.7 at 12.2 eV and 2.3 at 13.2 eV.", "The remaining notes are on the crystal's structure and ground state.", "An estimate puts this formula's other structure higher. It rests on a stored DFT result in VASP's r²SCAN, shifted by a fit to the scale of our DFT code's r²SCAN. Only the shift depends on a structure that a learned potential relaxed."]}, "run_times": {"this_property": ["Our DFT code, HSE06 single point with band energies (16 atoms, 30 k-points, bands at 4 k-points): 27 s on 16 vCPUs (AMD EPYC).", "Our DFT code, r²SCAN single point with independent-particle optics, 2 runs (16 atoms, 105 k-points): 25 s (1 k-point for the optics, 35 empty bands) and 6.2 min (52 empty bands) on 4 vCPUs (AMD EPYC).", "Together these used 34 vCPU-minutes."]}}